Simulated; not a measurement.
{"formula": "RbAuBr2", "space_group": "R-3m", "property": "Mössbauer parameters", "of": {"nucleus": "197Au"}, "method": {"name": "r²SCAN+rVV10", "program": "dft", "known_error": "Those of linear gold(I) were 11 to 38% too small, and those of square-planar gold(III) up to 1.9 mm/s off, most of all where the measured one is near zero."}, "notes": ["Spin–orbit coupling is left out, which can move the gradients at and beside Au. In our tests it moved some heavy elements' by next to nothing, and Bi's in Bi₂Se₃ by over half.", "The remaining notes are on the crystal's structure and ground state.", "In our tests on compounds of Rh, Ir, Pd, Pt or Au with oxygen or a halogen, the gap in r²SCAN+rVV10 was typically 30 to 50% narrower than HSE06's, which may itself be too wide.", "With spin–orbit coupling a gap in r²SCAN+rVV10 is usually too narrow, so it needn't be nearer the real one than the gap without."], "values": {"sites": {"Au": {"isomer_shift_mm_per_s": null, "quadrupole_splitting_mm_per_s": -3.94, "Vzz_1e21_V_per_m2": -37.2, "asymmetry": 0, "Vzz_axis": "along c (towards a neighbouring Br)"}}}, "structure": {"cell": {"a": 5.422, "c": 22.534}, "sites": [["Rb", "3a", 0, 0, 0], ["Au", "3b", 0, 0, 0.5], ["Br", "6c", 0, 0, 0.3938]], "relaxed_in": "r²SCAN+rVV10", "starting_structure": "a calculated one from the Alexandria database"}, "ground_state": {"method": "r²SCAN+rVV10", "program": "dft", "energy_above_hull_meV_per_atom": 164, "magnetic_order": "none"}, "notes_on_the_results": {"notes": ["The parameters are for atoms at rest. Velocities are for the γ ray of 77.3 keV. The splitting has the sign of eQVzz, for the ground level's tabulated quadrupole moment Q of +547 mb (Stone, IAEA, INDC(NDS)-0833, 2021).", "At Au the isomer shift comes out as +0.53 mm/s.", "By Löwdin's projections in the DFT code, Au's d orbitals hold 9.75 electrons, and dxy + dx²−y² − (dxz + dyz)/2 − dz² is +0.24, with z along the axis of Vzz. These counts move charge from anions to cations, so they compare only between sites with like neighbours, and to about 0.03 electron. A positive imbalance makes Vzz more positive, but uneven p orbitals, which aren't counted, often outweigh it.", "The isomer shift is against a source in Pt, from the density at the nucleus by a straight line that is fitted to the measured shifts of 12 sites. It misses those by nearly a fifth of their range, so the shift isn't given as a value."]}, "run_times": {"this_property": ["r²SCAN+rVV10 single point with electric field gradients (4 atoms, 196 k-points): 18 s on 4 vCPUs (Intel Xeon).", "r²SCAN+rVV10 single point (4 atoms, 196 k-points): 12 s on 4 vCPUs (Intel Xeon).", "Together these used 2.0 vCPU-minutes."]}}